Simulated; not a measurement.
{"formula": "NdMg2Pd9", "space_group": "P4/mmm", "property": "vacancy", "of": {"defect": "Pd vacancy", "site": ["Pd", "1c", 0.5, 0.5, 0], "charge": 0}, "method": {"name": "r²SCAN supercell, relaxed in a fixed cell", "program": "our DFT code", "known_error": "In 25 pure metals the vacancy's energy was 0.3 eV from the measured one on average and up to 1.1 eV off; no alloy or metallic compound was checked, and of magnetic compounds only two oxides, whose O vacancies were 0.3 and 0.9 eV too high."}, "notes": ["It is in a supercell of 96 atoms that repeats every 11.5 Å.", "The 4f electrons of Nd are held in the core, so their moments are left out, and their number can't change beside a vacancy.", "In the compound the chemical potential of Pd is at most its element's, and wherever it is lower, the vacancy costs less by as much.", "An element's sites are numbered in the order in which the structure lists them.", "The remaining notes are on the crystal's structure and ground state.", "Nd is calculated as trivalent, with its 4f electrons held in the core, so their moment and levels are left out. Its PAW file is pslibrary's, regenerated with an added f projector that was set by agreement with VASP."], "values": {"formation_energy_with_its_atom_put_in_its_element_eV": 1.02, "the_same_with_no_atom_moved_eV": 1.16, "element_as": "fcc Pd (space group Fm-3m, ferromagnetic in r²SCAN, unlike the real metal; the moments lower that metal by about 10 meV per Pd atom)", "change_of_net_moment_without_4f_moments_muB": 0.0}, "structure": {"cell": {"a": 4.073, "c": 11.723}, "sites": [["Nd", "1a", 0, 0, 0], ["Mg", "2g", 0, 0, 0.3421], ["Pd", "1c", 0.5, 0.5, 0], ["Pd", "2e", 0, 0.5, 0.5], ["Pd", "2h", 0.5, 0.5, 0.3411], ["Pd", "4i", 0, 0.5, 0.1825]], "relaxed_in": "r²SCAN", "starting_structure": "a calculated one from the Alexandria database"}, "ground_state": {"method": "r²SCAN", "program": "our DFT code", "energy_above_hull_meV_per_atom": 25, "magnetic_order_without_4f_moments": "none"}, "repeats": [{"of": "a vacancy", "report": ["Vacancy of Pd, by VASP in r²SCAN, with the atoms where our DFT code left them: 1.00 eV, against fcc Pd (space group Fm-3m, ferromagnetic in r²SCAN, unlike the real metal; the moments lower that metal by about 10 meV per Pd atom). VASP was run without spin, since the first relaxation ended with no moment, so it doesn't check the moment.", "It ran on the relaxation's k-points, where it gave 0.99 eV, and takes the first calculation's correction for finer ones. Its own bands weren't checked for crowding by electrons or holes.", "The repeat keeps the first calculation's atoms and supercell, so it doesn't show whether a lower form was missed, or test the supercell's size.", "The f projector that our DFT code uses for Nd was set by agreement with VASP, so the two codes aren't wholly independent here."]}], "notes_on_the_results": {"notes": ["Of the sites that DFT relaxed, the cheapest is Pd1.", "Relaxing moves the nearest atoms: 4 Nd by 0.11 Å inwards; 8 Pd by 0.02 Å outwards.", "A learned potential (PET-OMat) gave DFT its first guesses, and found no other low minimum by pushing the atoms around this vacancy. Also relaxed: Pd2, 0.22 eV higher (its largest move is Mg's 0.10 Å); Pd4, 0.23 eV higher (its largest move is Nd's 0.14 Å); Pd3, 0.40 eV higher (its largest move is Pd's 0.07 Å). That comparison is only on the relaxation's coarser k-points."]}, "run_times": {"this_property": ["The learned potential PET-OMat, relaxations of a supercell with a vacancy (95 atoms, 4 defect positions): 61 s on 16 vCPUs (AMD EPYC).", "Our DFT code, r²SCAN relaxation in a fixed cell, 5 runs (3×3×3 k-mesh): from 43 s (95 atoms, 4 steps) to 2.2 min (95 atoms, 3 steps) on 16 vCPUs (AMD EPYC), summing to 5.6 min.", "Our DFT code, r²SCAN single point, 14 runs: from 11 s (12 atoms, 1,000 k-points) to 4.2 min (95 atoms, 3×3×3 k-mesh, spin-polarised) on 16 vCPUs (AMD EPYC), summing to 27 min.", "Our DFT code, r²SCAN single point (12 atoms, 216 k-points): 12 s on 4 vCPUs (Intel Xeon).", "Together these used 8.9 vCPU-hours.", "Its runs, timed or not, include those on the perfect crystal, but not any shared ones behind its element's energy."]}}